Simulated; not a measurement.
{"formula": "K3Np3SnSe8", "space_group": "R-3m", "property": "magnetic ground state among collinear orders", "method": {"name": "r²SCAN+rVV10", "program": "dft", "known_error": "On compounds of Ce, Yb and the actinides in our tests, it told rightly whether a magnet has a net moment or is an antiferromagnet in 29 of 41, and gave moments to 30 of 43 that have no magnetic order."}, "notes": ["The moments are spins alone, and a site's is that within a sphere whose radius is about 0.4 of its atom's shortest bond.", "A label such as Se1 counts that element's sites, in the structure's order.", "The values with spin–orbit coupling rest on a further run, with no atom moved and the spins started along c. All the others leave it out. A small change in an actinide's spin doesn't show that the coupling matters little.", "A partly filled 5f shell has several states in r²SCAN, and a calculation can end in one that is up to 0.1 eV per atom above the lowest, with another gap and another ranking of the magnetic orders.", "The moments on neptunium are the spins alone, without the orbital moment, which opposes the spin and is usually as large or larger. The real moments on neptunium, and their order, may be quite different, or they may vanish.", "r²SCAN+rVV10 can give a metal moments that are too large, or that the real one lacks, and can choose the wrong order."], "caution": "Some of these results are doubtful; see the notes after them.", "values": {"magnetic_order": "antiferromagnetic", "kind_of_order_is_decided_in_this_method": false, "net_moment_μB_per_formula_unit": 0.0, "site_moments_μB": {"Np": [3.54, -3.54], "Se1": [0.07, -0.07], "Se2": [0.06, -0.06]}, "with_spin_orbit": {"sizes_of_spin_moments_μB": {"Np": 3.36}}, "without_it_on_the_same_k_points": {"sizes_of_spin_moments_μB": {"Np": 3.55}}, "list_of_orders": [{"order": "parallel spins", "energy_meV_per_magnetic_atom": 0}, {"order": "the ground state's order (spins opposed in none of the Np–Np pairs at 4.23 Å and all at 7.97 Å)", "energy_meV_per_magnetic_atom": 0.4}, {"order": "spins opposed in 2/3 of the Np–Np pairs at 4.23 Å and 1/3 at 7.97 Å", "energy_meV_per_magnetic_atom": 26}, {"order": "spins opposed in 2/3 of the Np–Np pairs at 4.23 Å and 2/3 at 7.97 Å", "energy_meV_per_magnetic_atom": 118}]}, "structure": {"cell": {"a": 8.45, "c": 22.754}, "sites": [["K", "9d", 0.5, 0, 0.5], ["Np", "9e", 0.5, 0, 0], ["Sn", "3a", 0, 0, 0], ["Se", "6c", 0, 0, 0.2632], ["Se", "18h", 0.1696, 0.8304, 0.5991]], "relaxed_in": "r²SCAN+rVV10", "starting_structure": "a calculated one from the Alexandria database"}, "ground_state": {"method": "r²SCAN+rVV10", "program": "dft", "energy_above_hull_meV_per_atom": 25}, "notes_on_the_results": {"notes": ["By their coarse meshes of k-points, the list's energies can be several meV off.", "The magnetic order is undecided, since the lowest states are too close to rank with confidence. One of them has a net moment of 11.0 μB per formula unit, and the values are for another. Spins are parallel out to 7.32 Å, and opposed in all of the Np–Np pairs at 7.97 Å and in none at 8.45 Å. The spins form alternating (001) layers, 7.6 Å apart.", "This is the lowest state found from eight collinear starts. The list's distances and energies, per Np, are from rougher runs with fewer k-points, on one structure close to the final one. With the two compared states relaxed and with the full k-points, this state lies 0.5 meV per Np below parallel spins.", "The ground state's Fermi level lies about 0.5 eV below a gap of about 0.7 eV, with 4 holes between them for every 30 atoms. r²SCAN puts the filled 5f levels of neptunium too high and the empty ones too low, which can close a gap.", "Spin–orbit coupling takes the ground state's density of states at the Fermi level from 0.31 to 0.42 per eV per atom."]}}